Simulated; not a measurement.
{"formula": "Sc2PtCuAl4", "space_group": "Amm2", "property": "Bader charges", "method": {"name": "r²SCAN, with Bader's analysis of the density", "program": "our DFT code", "known_error": "In our tests on over 100 crystals, our DFT code's and VASP's mean charges of an element differed by 0.01 e in the median, and by about 0.3 e at most, in perchlorates, where our DFT code's match a calculation with all the electrons."}, "notes": ["Sites are numbered by element in the order of the structure's list, and are given only where an element's atoms differ by 0.05 e or more.", "A Bader charge is not an oxidation state: in a salt it's usually smaller, and in an alloy it also counts how the atoms share the space.", "Our own script averages the atoms' charges, and gives any maximum of the density on a bond between two like atoms of a non-metal or metalloid to those atoms.", "Electrons between the atoms, as in an electride, count as an atom's unless the density has a maximum there.", "The values leave out spin–orbit coupling."], "values": {"mean_charges_e": {"Sc": 1.53, "Pt": -4.13, "Cu": -2.63, "Al": 0.92}, "charges_of_unlike_sites_e": {"Sc1": 1.57, "Sc2": 1.49, "Al1": 1.07, "Al2": 0.78}, "mean_basin_volumes_Å3": {"Sc": 11.7, "Pt": 35.3, "Cu": 25.4, "Al": 12.5}}, "structure": {"cell": {"a": 6.662, "b": 4.14, "c": 9.721}, "sites": [["Sc", "2a", 0, 0, 0], ["Sc", "2b", 0.5, 0, 0.1455], ["Pt", "2a", 0, 0, 0.2817], ["Cu", "2b", 0.5, 0, 0.8668], ["Al", "4c", 0.2035, 0, 0.7132], ["Al", "4c", 0.3042, 0, 0.4356]], "relaxed_in": "r²SCAN", "starting_structure": "a calculated one from the Open Quantum Materials Database"}, "ground_state": {"method": "r²SCAN", "program": "our DFT code", "energy_above_hull_meV_per_atom": 0, "magnetic_order": "none"}, "run_times": {"this_property": ["Our DFT code, r²SCAN single point with Bader charges (8 atoms, 750 k-points): 52 s on 4 vCPUs (AMD EPYC)."]}}